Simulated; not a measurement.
{"formula": "Pd5Pt6Sb", "space_group": "Immm", "property": "optical response and colour of a metal", "method": {"name": "r²SCAN", "program": "dft", "known_error": "In our tests on 21 metals, its reflectance near 633 nm missed the measured one by 4 percentage points in the median, but by 19 to 28 in copper, TiN and AuAl₂, and in an earlier test by 38 in VN."}, "notes": ["The spectrum is that of independent particles, without local fields or spin–orbit coupling. The free electrons' damping isn't calculated, but taken as 0.1 eV. The transitions between bands are smeared by 0.1 eV, and their lifetimes, which would smooth peaks and dips, are left out.", "A reflectance is a flat surface's at normal incidence, and the colour is that of its mirror reflection in daylight. They and ε are means over polarisations. The film is free-standing and has that mean ε, and the sunlight is AM1.5G. The sphere is far smaller than the wavelength, and a value for a range is a mean over photon energy.", "The lowest plasmon is taken as the first energy at which ε₁ rises through zero with an ε₂ under 2, or under 5 if that zero is sharp."], "structure": {"cell": {"a": 3.982, "b": 7.982, "c": 11.681}, "sites": [["Pd", "2a", 0, 0, 0], ["Pd", "4i", 0, 0, 0.3339], ["Pd", "4j", 0.5, 0, 0.1668], ["Pt", "4h", 0, 0.2546, 0.5], ["Pt", "8l", 0, 0.2498, 0.1674], ["Sb", "2d", 0.5, 0, 0.5]], "relaxed_in": "r²SCAN", "starting_structure": "a calculated one from the Alexandria database"}, "values": {"unscreened_plasma_energy_of_free_electrons_eV": 4.1, "least_unscreened_plasma_energy_over_polarisations_eV": 3.84, "polarisation_of_plasmon_and_onset": "along a", "lowest_plasmon_eV": null, "interband_onset_eV": null, "reflectance_percent": {"450 nm": 62, "550 nm": 67, "633 nm": 71, "650 nm": 71}, "permittivity_at_633_nm": {"ε1": -15, "ε2": 22}, "interband_ε2": {"0.5 eV": 156, "0.75 eV": 75, "1 eV": 49, "1.25 eV": 37, "1.5 eV": 31, "2 eV": 21, "3 eV": 12, "5 eV": 5.3}, "plasmonic_quality_−ε1/ε2_at_633_nm": 0.7, "colour_CIELAB": {"L*": 86, "a*": 1, "b*": 5, "C*": 5}, "sunlight_absorbed_by_an_opaque_piece_percent": 28, "daylight_through_a_10_nm_film_percent": 21, "width_of_hyperbolic_range_eV": 0.0, "absorption_of_a_small_sphere_in_water_um2_per_um3": {"400 to 700 nm": 15, "700 to 1350 nm": 3.1}, "mean_interband_ε2_from_800_to_2500_nm": 60}, "ground_state": {"method": "r²SCAN", "program": "dft", "energy_above_hull_meV_per_atom": 41, "magnetic_order": "none"}, "notes_on_the_results": {"notes": ["The free electrons' plasma energy is 4.10 eV (4.4 along a, 4.0 along b and 3.8 along c). The plasmon is given for light polarised along a, where the crystal conducts best. That polarisation's ε₁ first rises through zero at 6.23 eV, but with an ε₂ of 4.7 that is too damped to count as a plasmon. With such a loss a zero counts only if its width is under a fifth of its energy, and this one's width is more than that energy. That polarisation has no plasmon up to 24 eV.", "For light polarised along a, the ε₂ of the transitions between bands is already over 1 at 0.3 eV, the lowest energy that is looked at, so no onset is given.", "At 633 nm, depending on the polarisation, it reflects 72% along a, 69% along b and 71% along c, a contrast of 3 points.", "The absorption of a small sphere of it in water has no strong, clear peak between 0.5 and 5 eV, but rises to 90 μm² per μm³ by 5 eV. The sphere's plasmon needs ε₁ near −3.5 and a small ε₂.", "From 6.57 eV to 7.07 eV, ε₁ is negative for one polarisation and positive for another, and that is the widest of several such stretches. But to count as hyperbolic it has to be larger in size than ε₂ in both, and no such range is 0.05 eV wide. Within that stretch it comes nearest at 6.75 eV, where ε is 0.37 + 5.2i along a, 0.34 + 4.8i along b and −0.36 + 5.1i along c."]}, "run_times": {"this_property": ["r²SCAN single point with independent-particle optics (12 atoms, 324 k-points, 162-point k-mesh for the optics, 220 bands, k·p interpolation between the k-points): 4.8 min on 4 vCPUs (Intel Xeon)."]}}